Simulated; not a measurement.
{"formula": "Fe2Ga", "space_group": "P-62m", "property": "magnetocrystalline anisotropy and orbital moments", "method": {"name": "r²SCAN with spin–orbit coupling, in the projected form, by second variation, summed by tetrahedra, without the spins' canting", "program": "dft", "known_error": "On 20 ferromagnetic metals in our tests, given their measured structures and orders, it had the measured easy direction for 16 and the anisotropy constant within a factor of two for 10, but another order can reverse its sign. r²SCAN has no unique form for spins that can tilt. On 60 random magnets with small cells, in the DFT code but with smearing, older PAW data and coarser k-meshes, the spin–orbit part in its multicollinear form, which we trust less, differed from the projected form's by a median of 21%, and had the other sign for 6."}, "notes": ["These values belong to the calculated collinear order, which may well not be the real one, and another order would have others.", "The anisotropy field is 2K/M, the magnetic hardness is √(K/μ₀M²), and the bound on the energy product is for a coercivity as large as that field.", "The anisotropy is for 0 K, and includes the dipolar energy. We haven't tested the orbital moments against measurements.", "An element's sites are numbered as they come in the structure.", "The remaining notes are on the crystal's structure and ground state.", "r²SCAN puts the magnetic metals Cr, Fe and Co too low in energy beside many of their compounds, so one that has been made can seem unstable, most of all where that element is among its competing phases.", "r²SCAN can give a metal moments that are too large, or that the real one lacks, and can choose the wrong order."], "values": {"anisotropy_constant_MJ_per_m3": 0.069, "anisotropy_energy_meV_per_magnetic_atom": 0.0081, "easy_axis": "c", "direction_is_clear_of_the_k_point_error": true, "anisotropy_field_T": 0.11, "magnetic_hardness_parameter": 0.18, "bound_on_the_energy_product_kJ_per_m3": 129, "spin_magnetisation_T": 1.62, "orbital_moments_μB": {"spins along c": {"Fe1": 0.064, "Fe2": 0.062, "Ga2": -0.002}, "spins along a": {"Fe1": 0.06, "Fe2": 0.061, "Ga2": -0.001}}}, "structure": {"cell": {"a": 7.151, "c": 2.553}, "sites": [["Fe", "3f", 0.358, 0, 0], ["Fe", "3g", 0.6933, 0, 0.5], ["Ga", "1a", 0, 0, 0], ["Ga", "2d", "1/3", "2/3", 0.5]], "relaxed_in": "r²SCAN", "starting_structure": "a calculated one from the Alexandria database"}, "ground_state": {"method": "r²SCAN", "program": "dft", "energy_above_hull_meV_per_atom": 69, "magnetic_order": "ferromagnetic"}, "notes_on_the_results": {"notes": ["Spin–orbit coupling is added to the collinear state by second variation. In r²SCAN the spin moments within atomic spheres are Fe1 2.78, Fe2 2.76, Ga1 −0.08, Ga2 −0.06 μB.", "The easy axis is c. Spins at right angles to it, along a, cost 0.0081 meV per magnetic atom more, so K = 0.069 MJ/m³, to within about 0.033 from the k-points and how they are summed.", "In meV per magnetic atom, the energy along a less that along c is made of −0.0210 from spin–orbit coupling in second variation with smearing, −0.0013 from removing the smearing and +0.0304 from the dipolar fields between the atoms (without a sample's shape). Half the change in each element's spin–orbit energy is Fe −0.0024, Ga −0.0201. That splits what two elements cause together equally between them, and would add up to the first part if second order were exact.", "Orbital moments are means over a site's atoms, projected on orthogonalised (Löwdin) atomic orbitals, in second variation, and positive where parallel to the atom's spin.", "The dipolar part is summed over the spin density of the run without spin–orbit coupling. It leaves out each atom's field on itself, taking an atom to be all the points that lie nearest to it. With touching spheres as the atoms, it would be +0.0294 meV per magnetic atom, in place of +0.0304.", "In its projected form, r²SCAN sees the spin density only along the direction that is being tested, so a tilt of the spins away from that direction has no exchange field. Symmetry lets the spins cant when they lie along some of these directions. The projected form leaves out the energy of that canting, which can exceed the whole anisotropy, and reverse its sign.", "The finest k-mesh has 3,240 points. The directions' energies are summed on it by tetrahedra, which have no smearing but converge more slowly with the k-mesh. The density, the spin and orbital moments and the elements' shares have a Gaussian smearing of 0.1 eV. The PAW data and the cutoff, of 561 eV, are the defaults of the DFT code."]}, "run_times": {"this_property": ["r²SCAN single point (9 atoms, 405 k-points, spin-polarised): 75 s on 4 vCPUs (Intel Xeon).", "NumPy and SciPy, dipolar sum over the spin density: 28 s on 4 vCPUs (Intel Xeon).", "r²SCAN single point with force-theorem magnetic anisotropy, continued from the converged state (9 atoms, 405 k-points, 3,240-point k-mesh for the non-self-consistent bands, spin-polarised): 11 min on 4 vCPUs (Intel Xeon).", "Together these used 49 vCPU-minutes."]}}